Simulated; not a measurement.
{"formula": "Au2InBi", "space_group": "Pmmn", "property": "relaxed structure and formation energy", "method": {"name": "r²SCAN", "program": "dft", "known_error": "On compounds other than oxides and halides in our tests, it missed measured formation enthalpies by 0.06 eV per atom and volumes by 1.6% on average. Its competing phases and elements may have used any of our builds. Put on one zero, their energies agreed within 0.13 meV per atom in nine of ten, but about one magnetic run in fifty ended in another state."}, "notes": ["A learned potential took the relaxation's first steps, and DFT finished it. No distortion of lower symmetry was looked for, except any that an order of spins or orbitals brings, so the crystal may be unstable against one.", "The values with spin–orbit coupling rest on a further run, with no atom moved. All the others leave it out.", "The hull is built from a list of measured and predicted phases of these elements, in the same method. Most of those were relaxed by a learned potential and then loosely by DFT, which in a few left the potential's cell as it was.", "In our tests the cohesive energies of 22 transition metals missed by 0.4 eV per atom on average, and a compound carries its elements' errors in proportion.", "Without spin–orbit coupling, which lowers free atoms of Tl, Pb, Bi and Po, the cohesive energy is too high.", "The states at the Fermi level are averaged over about 0.1 eV.", "The formation energy is relative to fcc Au, tetragonal In and rhombohedral Bi."], "caution": "Some of these results are doubtful; see the notes after them.", "structure": {"origin_choice": 2, "cell": {"a": 4.412, "b": 5.556, "c": 7.846}, "sites": [["Au", "4e", 0.25, 0.5024, 0.2331], ["In", "2a", 0.25, 0.25, 0.9188], ["Bi", "2b", 0.25, 0.75, 0.5808]], "relaxed_in": "r²SCAN", "before_relaxation": {"source": "a guess, made by putting other elements into another crystal's structure, and relaxing or resizing it with learned potentials", "space_group": "Pmmn", "origin_choice": 2, "cell": {"a": 4.373, "b": 5.665, "c": 7.685}, "sites": [["Au", "4e", 0.25, 0.5012, 0.2337], ["In", "2a", 0.25, 0.25, 0.9153], ["Bi", "2b", 0.25, 0.75, 0.5809]]}}, "values": {"formation_energy_eV_per_atom": -0.155, "energy_above_hull_meV_per_atom": 0, "cohesive_energy_eV_per_atom": 3.04, "band_gap_eV": 0.0, "states_at_fermi_level_per_eV_per_atom": 0.35, "unenhanced_sommerfeld_coefficient_mJ_per_K2_per_mol_of_atoms": 0.82, "density_g_per_cm3": 12.39, "volume_Å3_per_atom": 24.04, "magnetic_order": "none", "formation_energy_with_spin_orbit_eV_per_atom": -0.15, "band_gap_with_spin_orbit_eV": 0.0, "states_at_fermi_level_with_spin_orbit_per_eV_per_atom": 0.35, "dimensions_of_bonding": 3, "is_polar": false, "nearest_neighbours_Å": {"Au–Au": 2.75, "Au–In": 2.84, "Au–Bi": 2.99}, "neighbours": {"Au": "2 Au at 2.75 and 2.81 Å, 3 In (1 at 2.84 and 2 at 2.86 Å) and 3 Bi (2 at 2.99 and 1 at 3.06 Å)", "In": "6 Au (2 at 2.84 and 4 at 2.86 Å)", "Bi": "6 Au (4 at 2.99 and 2 at 3.06 Å)"}, "shortest_distances_of_other_pairs_Å": {"Bi–Bi": 3.77, "In–In": 3.77, "In–Bi": 3.84}, "lowest_mixture_of_other_formulas": [{"formula": "Au3InBi2", "space_group": "Cmcm", "share_of_atoms": 0.75, "formation_energy_eV_per_atom": -0.107, "structure_is_from": "Alexandria"}, {"formula": "AuIn", "space_group": "Cmcm", "share_of_atoms": 0.25, "formation_energy_eV_per_atom": -0.28, "structure_is_from": "our own calculations"}], "energy_above_that_mixture_meV_per_atom": -5}, "notes_on_the_results": {"notes": ["Learned potentials relaxed some other structures of this formula and put them higher, and DFT didn't calculate them, so one may still be lower. The nearest is in space group Pm, and is estimated to lie about 40 meV per atom higher.", "The relaxed crystal is itself among the listed phases, one built by analogy with a form of Au₂SnBi.", "No lower state came from starting with parallel spins."]}, "run_times": {"relaxation_and_ground_state": ["The learned potential PET-MAD, first guess at the structure, which DFT may not use (8 atoms): 16 s on 4 vCPUs (AMD EPYC).", "r²SCAN single point, 5 runs (8 atoms): from 10 s (180 k-points, light settings) to 18 s (450 k-points) on 4 vCPUs (AMD EPYC), summing to 68 s.", "r²SCAN relaxation (8 atoms, 210 k-points, 6 steps): 10 s on 16 vCPUs (AMD EPYC).", "r²SCAN single point with band energies (8 atoms, 224 k-points, bands at 212 k-points): 10 s on 16 vCPUs (AMD EPYC).", "r²SCAN single point with density of states (8 atoms, 108 k-points, 864-point k-mesh for the density of states): 11 s on 16 vCPUs (AMD EPYC).", "r²SCAN+SOC single point with density of states (8 atoms, 108 k-points, 864-point k-mesh for the density of states): 26 s on 16 vCPUs (AMD EPYC).", "Together these used 21 vCPU-minutes."]}}